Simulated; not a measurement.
{"subject": "AlAs with O on 1.56% of the As sites (3.4×10²⁰ cm⁻³)", "series": ["Dopants on 1.56% of the As sites of AlAs (3.4×10²⁰ cm⁻³)", "O on As in AlAs"], "host": {"name": "AlAs", "space_group": "F-43m", "conventional_vectors_ang": {"a": [5.679, 0.0, 0.0], "b": [0.0, 0.0, 5.679], "c": [0.0, -5.679, 0.0]}, "about": "Its lattice was relaxed beforehand in our DFT code, with r²SCAN.", "conduction_edge_at": "X", "valence_edge_at": "Γ"}, "cell": {"about": "One neutral dopant in a periodic cell with the undoped lattice, so the dopants form an ordered array, all of them substitutional, with no pairs, clusters or compensating defects. It doesn't show whether so much can be dissolved, or how much of it would be active in a real sample. In particular, one neutral dopant can't form a negative DX centre by taking another's electron.", "formula": "Al64As63O", "nearest_dopants_apart_ang": 16.1, "vectors_ang": [[0.0, 11.357, 11.357], [11.357, 0.0, 11.357], [11.357, 11.357, 0.0]]}, "structure": {"method": "r²SCAN in VASP 6.6.1 (our patched build), on a k-mesh of 3×3×3, through Γ, with our own optimiser. PBEsol first relaxed 6 starts with no symmetry in a cell of 64 atoms: the dopant on its site, with its neighbours moved out or in, with a bond broken in either of two ways, and shaken. r²SCAN then relaxed the lowest few there, each with the symmetry that it nearly had, and the best once more with no symmetry and a bond stretched. The lowest, and up to three others that might be lower at this concentration, were then relaxed in this cell. A form with less symmetry is taken only if it's lower by about 0.03 eV. In r²SCAN, a dopant whose valence differs from the replaced atom's began with a moment, and unless one is given lost it, or was lower without it. A hybrid's own relaxation, which wasn't run, might trap a carrier that this leaves free.", "site": "As site, beside 4 Al", "point_group": "3m", "keeps_the_site's_symmetry": false, "dopant's_move_ang": 0.71, "bonds_ang": ["Al 1.912", "Al 1.912", "Al 1.912", "Al 3.272"], "moment_bohr_magnetons": 1.0, "the_replaced_atom's_bonds_ang": ["Al 2.459", "Al 2.459", "Al 2.459", "Al 2.459"], "atoms_near_the_dopant_ang": ["O 0.000 0.000 0.000", "Al -0.859 0.859 1.476", "Al -0.859 -1.476 -0.859", "Al 1.476 0.859 -0.859", "Al 1.889 -1.889 1.889", "As -2.416 -0.372 -2.416", "As 0.372 2.416 -2.416", "As -2.416 2.416 0.372", "As 3.124 2.321 0.395", "As -2.321 -3.124 0.395", "As 0.395 2.321 3.124", "As -2.321 -0.395 3.124", "As 0.395 -3.124 -2.321", "As 3.124 -0.395 -2.321", "Al -3.877 1.042 -1.042", "Al -1.042 3.877 -1.042", "Al -1.042 1.042 -3.877"]}, "lattice_strain": {"method": "r²SCAN in VASP 6.6.1 (our patched build): the doped cell's stress, less the undoped cell's and corrected for the plane waves' cutoff and the forces left on its atoms, over the host's stiffness. This is the strain that would free the cell, to first order, averaged over the dopant's orientations. It includes the free carriers' own effect. The bands below are at the undoped lattice, and the gap's further change is the undoped host's under this strain, in r²SCAN.", "known_error": "Against measured lattices, for 17 dopants in Si, Ge, diamond, GaAs, GaSb and two oxides, the median error in the strain over the dopants' density was 0.25 Å³, or 9%, with every sign right, which passed our check. In those oxides, Nb's in SrTiO₃ was 1% too large, and Sn's in In₂O₃ 37% too small. It has no layered host.", "mean_linear_strain_percent": -0.238, "linear_strain_over_the_dopants'_density_ang3": -6.98, "gap's_further_change_eV": -0.011}, "bands": {"method": "Each method is a self-consistent run in VASP 6.6.1 (our patched build) on the structure above, with a Gaussian smearing of 0.08 eV and no spin–orbit coupling. Our own script unfolds its orbitals by projecting them on the host's Bloch states. A doped cell's band edge is where most of the weight of the host's edge state has gone, so the dopant's own states may lie in the gap beyond it. Where the dopant splits degenerate states, an edge or valley is the mean of those that fold onto one k-point of the cell. Changes are from the same cell with no dopant, and an edge's own shift is against the mean potential at the cores of the host's atoms beyond the dopant's neighbours. A share on an atom is that of the weight within all the atoms' spheres. Carriers count as free where over half of their orbital (or 35%, if that gives a whole number of them) lies on the host's few states nearest the edge, or nearly all on its nearest dozen, and the edge itself holds some. Two filled orbitals that share one such state evenly count as one. The plane waves reach 430 eV, with the PAW files Al_GW, As_GW and O_GW. The array folds host states near the conduction edge onto each other, and the dopant's self-consistent potential mixes them. The scattering potential is the root-mean-square matrix element between those that first become nearly level, about 0.00 eV from the edge and 1.11 Å⁻¹ apart, times the cell's volume. Where a second band is nearly level at the same wavevector, the mean includes the element with it too, which may be zero by symmetry. In the Born approximation the rate of scattering between them goes as its square. It isn't a mobility, and says nothing of scattering between other states. It's left out where the dopant mixes them strongly with further levels. Levels are from the doped cell's valence edge, and their ranges are over the k-points that were run. The dopant's own are the states with over a quarter of their weight on it, within the energies that were looked at. For these levels, an edge that isn't well defined is taken as the undoped cell's, aligned by the potential at the cores, or, in a cell with no free carriers or partly filled band, as its lowest empty level, if that is higher.", "known_error": "Which of a dopant's carriers are bound, and its own levels, weren't checked against measurements, and one dopant in a cell can't be a mixture of charge states. Mo on 6.25% of In₂O₃'s In sites has no free electrons here in HSE06, though measured Mo-doped films have 2 to 5×10²⁰ cm⁻³. In our tests on F in ZnO and Al in Si, a cutoff of 620 eV with finer grids moved the meta-GGAs' change of gap, Fermi level and mass by at most 1%. For Al in 54 atoms of Si, a finer k-mesh moved HSE06's by 3%, 1% and under 1%. The array's shape matters. For 147 dopants in two shapes of cell, scaled to one concentration, r²SCAN's change of gap differed by a median of 0.012 eV (28% of it), and for one in ten by over 0.04 eV, or more than its own size.", "r²SCAN, a meta-GGA": {"k_mesh": "3×3×3, through Γ", "spin": "It was started with a moment, and the array's moments are all parallel. An edge's level is the two spins' mean.", "outcome": "It gives no free carriers.", "moment_bohr_magnetons": {"cell": 1.0, "in_the_dopant's_sphere": 0.05, "in_its_neighbours'": 0.17}, "undoped_gap_eV": 1.808, "gap_change_eV": 0.043, "conduction_edge": {"shift_eV": 0.033, "weight_kept_percent": 92, "on_the_dopant_percent": 0.4, "split_in_the_minority_spin_between": [{"shift_eV": 0.01, "weight_percent": 66}, {"shift_eV": 0.126, "weight_percent": 26}], "minority_spin_over_majority_eV": 0.02}, "valence_edge": {"shift_eV": -0.01, "weight_kept_percent": 94, "on_the_dopant_percent": 0.2, "minority_spin_over_majority_eV": 0.005}, "gap_between_the_cell's_filled_and_empty_bands_at_the_k_points_run_eV": 0.448, "conduction_band_at_the_level_that_one_electron_for_each_dopant_would_reach": {"slope_over_the_undoped_band's": 0.98, "at_each_pair_of_k_points": [0.98, 0.97], "with_only_the_seven_nearest_put_down_to_the_array": 0.97, "with_the_array's_own_slowing": 0.97, "weight_kept_percent": 86, "on_the_dopant_percent": 1.1, "mostly_in_its_shell": "p", "on_the_replaced_atom_when_undoped_percent": 0.7}, "scattering_potential_for_electrons_eV_ang3": 95.0, "impurity_bands_in_the_gap": [{"spin": "majority", "mean_eV": 0.91, "range_eV": [0.7, 0.96], "filled_percent": 100, "on_the_dopant_percent": 12, "on_its_neighbours_percent": 35, "can_hold_electrons": 1}, {"spin": "minority", "mean_eV": 1.76, "range_eV": [1.41, 1.88], "filled_percent": 0, "on_the_dopant_percent": 11, "on_its_neighbours_percent": 30, "can_hold_electrons": 1}], "energies_looked_at_eV": [-1.1, 3.8], "notes": ["The cell's own gap is narrower than that between these edges, since other states lie between them."]}, "TASK, a meta-GGA made for band gaps": {"k_mesh": "3×3×3, through Γ", "spin": "It was started with a moment, and the array's moments are all parallel. An edge's level is the two spins' mean.", "outcome": "It gives no free carriers.", "moment_bohr_magnetons": {"cell": 1.0, "in_the_dopant's_sphere": 0.04, "in_its_neighbours'": 0.22}, "undoped_gap_eV": 2.451, "conduction_edge": {"note": "It isn't well defined, since the dopant spreads its weight over levels that lie well apart.", "split_in_the_minority_spin_between": [{"shift_eV": -0.211, "weight_percent": 15}, {"shift_eV": 0.015, "weight_percent": 66}, {"shift_eV": 0.22, "weight_percent": 18}]}, "valence_edge": {"shift_eV": -0.009, "weight_kept_percent": 94, "on_the_dopant_percent": 0.2, "minority_spin_over_majority_eV": 0.006}, "gap_between_the_cell's_filled_and_empty_bands_at_the_k_points_run_eV": 1.107, "impurity_bands_in_the_gap": [{"spin": "majority", "mean_eV": 1.1, "range_eV": [0.96, 1.14], "filled_percent": 100, "on_the_dopant_percent": 12, "on_its_neighbours_percent": 37, "can_hold_electrons": 1}], "energies_looked_at_eV": [-1.2, 4.6]}, "LAK, a meta-GGA made for gaps and bonding": {"k_mesh": "3×3×3, through Γ", "spin": "It was started with a moment, and the array's moments are all parallel. An edge's level is the two spins' mean.", "outcome": "It gives no free carriers.", "moment_bohr_magnetons": {"cell": 1.0, "in_the_dopant's_sphere": 0.06, "in_its_neighbours'": 0.18}, "undoped_gap_eV": 2.168, "gap_change_eV": 0.038, "conduction_edge": {"shift_eV": 0.029, "weight_kept_percent": 92, "on_the_dopant_percent": 0.4, "split_in_the_minority_spin_between": [{"shift_eV": 0.011, "weight_percent": 66}, {"shift_eV": 0.119, "weight_percent": 27}], "minority_spin_over_majority_eV": 0.025}, "valence_edge": {"shift_eV": -0.009, "weight_kept_percent": 94, "on_the_dopant_percent": 0.2, "minority_spin_over_majority_eV": 0.005}, "gap_between_the_cell's_filled_and_empty_bands_at_the_k_points_run_eV": 0.73, "conduction_band_at_the_level_that_one_electron_for_each_dopant_would_reach": {"slope_over_the_undoped_band's": 0.98, "at_each_pair_of_k_points": [0.98, 0.97], "with_only_the_seven_nearest_put_down_to_the_array": 0.97, "with_the_array's_own_slowing": 0.96, "weight_kept_percent": 86, "on_the_dopant_percent": 1.1, "mostly_in_its_shell": "p", "on_the_replaced_atom_when_undoped_percent": 0.7}, "scattering_potential_for_electrons_eV_ang3": 86.0, "impurity_bands_in_the_gap": [{"spin": "majority", "mean_eV": 0.97, "range_eV": [0.8, 1.02], "filled_percent": 100, "on_the_dopant_percent": 12, "on_its_neighbours_percent": 37, "can_hold_electrons": 1}, {"spin": "minority", "mean_eV": 2.07, "range_eV": [1.75, 2.2], "filled_percent": 0, "on_the_dopant_percent": 11, "on_its_neighbours_percent": 31, "can_hold_electrons": 1}], "energies_looked_at_eV": [-1.1, 4.1], "notes": ["The cell's own gap is narrower than that between these edges, since other states lie between them."]}, "no_result": {"HSE06": "It wasn't run in this cell."}, "agreement": "The methods agree on the number of free carriers. At the undoped lattice the gap widens in r²SCAN and LAK."}, "run_times": ["PBEsol relaxation of a doped cell in VASP, 6 runs (64 atoms): 218 to 517 s each on 8 vCPUs (Intel Xeon).", "r²SCAN relaxation of a doped cell in VASP, 4 runs (64 to 128 atoms): 399 to 4,834 s each on 32 vCPUs (AMD EPYC, Intel Xeon).", "r²SCAN bands of the doped cell in VASP (128 atoms): 2,861 s on 32 vCPUs (AMD EPYC).", "r²SCAN bands of the undoped cell in VASP (128 atoms): 1,449 s on 32 vCPUs (AMD EPYC).", "TASK bands of the doped cell in VASP (128 atoms): 2,715 s on 32 vCPUs (Intel Xeon).", "TASK bands of the undoped cell in VASP (128 atoms): 1,526 s on 32 vCPUs (AMD EPYC).", "LAK bands of the doped cell in VASP (128 atoms): 4,872 s on 32 vCPUs (AMD EPYC).", "LAK bands of the undoped cell in VASP (128 atoms): 1,664 s on 32 vCPUs (AMD EPYC).", "r²SCAN stress of the doped cell in VASP (128 atoms): 4,410 s on 32 vCPUs (AMD EPYC).", "r²SCAN stress of the undoped cell in VASP (128 atoms): 1,325 s on 32 vCPUs (Intel Xeon)."]}